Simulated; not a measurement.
{"formula": "ZrCo2", "space_group": "Fd-3m", "property": "magnetic moments under pressure", "method": {"name": "r²SCAN, from cells of slightly less and more volume with the shape and atoms relaxed, at 0 K", "program": "dft", "known_error": "In our tests of r²SCAN on three strongly magnetic metals, the net moment's fall with pressure was within 12% of the measured one in two of them, but three times too small in YFe₂, and in 29 crystals whose d ln m/d ln V was 1 or more, another meta-GGA found no magnetic order in half, and typically differed by a factor of two in the rest."}, "notes": ["The remaining notes are on the crystal's structure and ground state.", "r²SCAN puts the magnetic metals Cr, Fe and Co too low in energy beside many of their compounds, so one that has been made can seem unstable, most of all where that element is among its competing phases.", "r²SCAN can give a metal moments that are too large, or that the real one lacks, and can choose the wrong order."], "values": {"log_moment_slope_with_log_volume": 1.8, "hydrostatic_bulk_modulus_GPa": 166}, "measured": ["Measured: bulk modulus 153 GPa."], "structure": {"origin_choice": 2, "cell": {"a": 6.946}, "sites": [["Zr", "8a", 0.125, 0.125, 0.125], ["Co", "16d", 0.5, 0.5, 0.5]], "relaxed_in": "r²SCAN", "starting_structure": "a measured one from the Crystallography Open Database"}, "ground_state": {"method": "r²SCAN", "program": "dft", "energy_above_hull_meV_per_atom": 34, "magnetic_order": "ferromagnetic"}, "notes_on_the_results": {"notes": ["With 2% less and more volume (steps of 0.02 in ln V), and the shape and atoms relaxed, in the same magnetic order, the pressure changes by +3.46 and −3.16 GPa, which is a bulk modulus of 166 GPa.", "The integral of the spin density's size, which is 1.18 μB per atom, changes by −3.56% when squeezed and by +3.64% when stretched, so d ln m/d ln V is 1.80. The net moment changes by −0.023 and +0.025 μB per formula unit."]}, "run_times": {"this_property": ["r²SCAN relaxation in a fixed cell, 3 runs (6 atoms, 1,024 k-points, spin-polarised, 1 step): 6 s each on 16 vCPUs (AMD EPYC), summing to 18 s."]}}